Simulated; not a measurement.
{"formula": "C14H12F2N4S2", "space_group": "P-1", "property": "relaxed structure and formation energy", "method": {"name": "r²SCAN+rVV10", "program": "dft", "known_error": "On molecular and organic crystals with hydrogen in our tests, none with a Hubbard U, it put 14 formation energies 0.1 eV per atom below their measured enthalpies, and made volumes 5% too small, on average. Its competing phases and elements may have used any of our builds. Put on one zero, their energies agreed within 0.13 meV per atom in nine of ten, but about one magnetic run in fifty ended in another state."}, "notes": ["The hull is built from a list of measured and predicted phases of these elements, in the same method. Most of those were relaxed by a learned potential and then loosely by DFT, which in a few left the potential's cell as it was.", "The formation energy leaves out zero-point energy, which matters with so much hydrogen.", "The cohesive energy is relative to free atoms, and not to free molecules.", "An organic compound can lie far above the hull and still keep, since its bonds change only over high barriers.", "The groups are judged by their atoms' distances, and leave out bonds to metals.", "A label such as C1 counts that element's sites, in the structure's order.", "The formation energy is relative to graphite, H₂ molecules, N₂ molecules, orthorhombic S₈ and F₂ molecules.", "Our list of phases has no other structure of this formula, so none was compared.", "In a crystal of molecules, the gap in r²SCAN+rVV10 was typically 35 to 45% narrower than by G₀W₀ in our tests."], "structure": {"cell": {"a": 7.938, "b": 8.109, "c": 11.186, "alpha": 104.41, "beta": 93.52, "gamma": 98.32}, "sites": [["C", "2i", 0.0019, 0.2281, 0.0689], ["C", "2i", 0.0392, 0.2434, 0.9518], ["C", "2i", 0.0388, 0.8586, 0.601], ["C", "2i", 0.0681, 0.6878, 0.1193], ["C", "2i", 0.0747, 0.2568, 0.4939], ["C", "2i", 0.1461, 0.7199, 0.8845], ["C", "2i", 0.1585, 0.6485, 0.4155], ["C", "2i", 0.1729, 0.0449, 0.7583], ["C", "2i", 0.215, 0.6397, 0.0723], ["C", "2i", 0.2132, 0.8578, 0.5884], ["C", "2i", 0.2554, 0.6573, 0.9564], ["C", "2i", 0.3756, 0.4232, 0.6306], ["C", "2i", 0.4375, 0.0628, 0.1995], ["C", "2i", 0.4836, 0.0321, 0.7158], ["H", "2i", 0.0358, 0.6699, 0.2084], ["H", "2i", 0.0862, 0.1757, 0.1241], ["H", "2i", 0.1766, 0.7261, 0.7925], ["H", "2i", 0.2024, 0.5579, 0.3397], ["H", "2i", 0.2988, 0.0228, 0.1875], ["H", "2i", 0.3246, 0.387, 0.7103], ["H", "2i", 0.3438, 0.5476, 0.6255], ["H", "2i", 0.4648, 0.202, 0.2401], ["H", "2i", 0.4642, 0.993, 0.3737], ["H", "2i", 0.4858, 0.0344, 0.1085], ["H", "2i", 0.5136, 0.4284, 0.6362], ["H", "2i", 0.4915, 0.8285, 0.244], ["N", "2i", 0.0114, 0.3619, 0.5862], ["N", "2i", 0.0157, 0.9764, 0.7082], ["N", "2i", 0.2799, 0.7554, 0.4978], ["N", "2i", 0.2984, 0.9806, 0.6895], ["S", "2i", 0.2373, 0.194, 0.9015], ["S", "2i", 0.2939, 0.2616, 0.4895], ["F", "2i", 0.3205, 0.5693, 0.1364], ["F", "2i", 0.4008, 0.6105, 0.9159]], "relaxed_in": "r²SCAN+rVV10", "before_relaxation": {"source": "a measured one from the Crystallography Open Database", "space_group": "P-1", "cell": {"a": 8.014, "b": 8.315, "c": 11.307, "alpha": 104.66, "beta": 93.31, "gamma": 98.02}, "sites": [["C", "2i", 0.0023, 0.2249, 0.0634], ["C", "2i", 0.0409, 0.2427, 0.9488], ["C", "2i", 0.0451, 0.8593, 0.6021], ["C", "2i", 0.0642, 0.6885, 0.1198], ["C", "2i", 0.0663, 0.253, 0.4914], ["C", "2i", 0.1437, 0.7235, 0.8898], ["C", "2i", 0.1657, 0.6554, 0.4192], ["C", "2i", 0.1753, 0.0434, 0.7581], ["C", "2i", 0.209, 0.6412, 0.0727], ["C", "2i", 0.2175, 0.8598, 0.5906], ["C", "2i", 0.2499, 0.6594, 0.9594], ["C", "2i", 0.3654, 0.4186, 0.6262], ["C", "2i", 0.4367, 0.0618, 0.1994], ["C", "2i", 0.485, 0.0306, 0.7168], ["H", "2i", 0.0372, 0.6749, 0.1959], ["H", "2i", 0.0738, 0.1786, 0.1086], ["H", "2i", 0.1692, 0.7322, 0.8123], ["H", "2i", 0.2049, 0.5804, 0.3551], ["H", "2i", 0.3161, 0.0276, 0.188], ["H", "2i", 0.3204, 0.3872, 0.6954], ["H", "2i", 0.3322, 0.5235, 0.6212], ["H", "2i", 0.4626, 0.181, 0.236], ["H", "2i", 0.4631, 0.9909, 0.3599], ["H", "2i", 0.4819, 0.0351, 0.1212], ["H", "2i", 0.4867, 0.4309, 0.6357], ["H", "2i", 0.4902, 0.8492, 0.2449], ["N", "2i", 0.0034, 0.3566, 0.5836], ["N", "2i", 0.0203, 0.9771, 0.7089], ["N", "2i", 0.2854, 0.7588, 0.5002], ["N", "2i", 0.3009, 0.9801, 0.6903], ["S", "2i", 0.2387, 0.1944, 0.8989], ["S", "2i", 0.2845, 0.2578, 0.4877], ["F", "2i", 0.3143, 0.5714, 0.1361], ["F", "2i", 0.3945, 0.6115, 0.9174]]}}, "values": {"formation_energy_eV_per_atom": -0.126, "energy_above_hull_meV_per_atom": 281, "cohesive_energy_eV_per_atom": 4.92, "band_gap_eV": 3.1, "gap_is_direct": false, "least_direct_gap_eV": 3.12, "density_g_per_cm3": 1.64, "volume_Å3_per_atom": 10.09, "magnetic_order": "none", "covalent_groups_of_non_metals_per_formula_unit": {"C14H12F2N4S2": 1}, "dimensions_of_bonding": 0, "is_polar": false, "nearest_neighbours_Å": {"C–H": 1.08, "C–N": 1.32, "C–F": 1.34, "C–C": 1.38, "C–S": 1.74}, "neighbours": {"C1, C4 and C6": "1 H at 1.08 Å and 2 C at 1.38 to 1.39 Å (C–C–C 118 to 120°)", "C2": "2 C at 1.39 Å (121° apart) and 1 S at 1.77 Å", "C3": "1 N at 1.38 Å and 2 C at 1.40 Å", "C5": "1 N at 1.34 Å, 1 C at 1.40 Å (N–C–C 119°) and 1 S at 1.74 Å", "C7": "1 H at 1.09 Å and 2 N at 1.33 and 1.34 Å (N–C–N 128°)", "C8": "2 N at 1.32 and 1.38 Å (114° apart) and 1 S at 1.74 Å", "C9 and C11": "1 F at 1.34 Å and 2 C at 1.38 to 1.39 Å", "C10": "2 N at 1.33 and 1.37 Å and 1 C at 1.40 Å", "C12": "3 H at 1.09 Å and 1 S at 1.80 Å", "C13": "3 H at 1.09 Å and 1 C at 1.52 Å", "C14": "2 H at 1.09 Å (107° apart), 1 N at 1.46 Å and 1 C at 1.52 Å (N–C–C 113°)", "H1, H2, H3, H4, H5, H6, H7, H8, H9, H10, H11 and H12": "1 C at 1.08 to 1.09 Å", "N1, N2 and N3": "2 C at 1.32 to 1.38 Å (104 to 119° apart)", "N4": "3 C (1 at 1.37, 1 at 1.38 and 1 at 1.46 Å)", "S1 and S2": "2 C at 1.74 to 1.80 Å (101 to 102° apart)", "F1 and F2": "1 C at 1.34 Å"}, "lowest_mixture_of_other_formulas": [{"formula": "C", "share_of_atoms": 0.4}, {"formula": "NH4F", "space_group": "P-43m", "share_of_atoms": 0.353, "formation_energy_eV_per_atom": -0.962, "structure_is_from": "our own calculations"}, {"formula": "(NH4)2S5", "space_group": "P2_1/c", "share_of_atoms": 0.176, "formation_energy_eV_per_atom": -0.3, "structure_is_from": "the Materials Project"}, {"formula": "C3H6N6", "space_group": "P2_1/c", "share_of_atoms": 0.059, "formation_energy_eV_per_atom": -0.23}, {"formula": "N2", "space_group": "P4_2/mnm", "share_of_atoms": 0.012, "formation_energy_eV_per_atom": -0.047, "structure_is_from": "the Materials Project"}], "energy_above_that_mixture_meV_per_atom": 281}, "measured": ["Measured at 100 K: a = 8.014 Å, b = 8.315 Å, c = 11.307 Å, α = 104.66°, β = 93.31° and γ = 98.02° (Jiang et al., The Journal of organic chemistry, 2020; COD 4037816). The relaxed volume is 4.4% smaller. In the measured cell, the relaxed fractional coordinates put every atom but H within 0.10 Å of its measured place, and every H within 0.23 Å. A measured place of H is often rough, above all where it was found with X-rays, which hardly see H and put it too near the atom that it is bonded to."], "notes_on_the_results": {"notes": ["DFT reaches this structure both by itself and after a learned potential has taken the relaxation's first steps. No distortion of lower symmetry was looked for, except any that an order of spins or orbitals brings, so the crystal may be unstable against one.", "The strongest bonds, judged by their lengths, form separate C₁₄H₁₂N₄S₂F₂ groups, and the shortest contact between those is H–H at 2.24 Å. Between atoms other than H it is F–F at 2.83 Å.", "The NH₄F in the mixture lies 11 meV per atom below a measured form, which is in space group P6_3mc (COD 2107259).", "No moments survive from a start with parallel spins.", "The band gap is indirect, from the zone-boundary point k = (0.5, 0, 0) to the zone-boundary point k = (0.5, 0, −0.5). At their nearest, the two edges' k-points lie 0.29 Å⁻¹ apart. The least direct gap lies at the zone-boundary point k = (0.5, 0, −0.5). Here k is in the reciprocal axes of the conventional cell."]}, "run_times": {"relaxation_and_ground_state": ["The learned potential PET-MAD, first guess at the structure, which DFT may not use (68 atoms): 59 s on 4 vCPUs (AMD EPYC).", "r²SCAN+rVV10 single point, 2 runs (68 atoms, 18 k-points, spin-polarised): 29 to 36 s each on 16 vCPUs (Intel Xeon).", "r²SCAN+rVV10 relaxation, 4 runs (68 atoms): from 10 s (18 k-points, 2 steps) to 1.7 min (18 k-points, 15 steps) on 16 vCPUs, summing to 4.1 min.", "r²SCAN+rVV10 single point with band energies, 2 runs (68 atoms, 18 k-points): 33 s (bands at 34 k-points) and 36 s (bands at 70 k-points) on 16 vCPUs (Intel Xeon).", "Together these used 1.8 vCPU-hours."]}}